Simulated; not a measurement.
{"formula": "Ba2Mg3Zn4", "space_group": "Cmce", "property": "Bader charges", "method": {"name": "r²SCAN, with Bader's analysis of the density", "program": "our DFT code", "known_error": "In our tests on over 100 crystals, our DFT code's and VASP's mean charges of an element differed by 0.01 e in the median, and by about 0.3 e at most, in perchlorates, where our DFT code's match a calculation with all the electrons."}, "notes": ["Sites are numbered by element in the order of the structure's list, and are given only where an element's atoms differ by 0.05 e or more.", "A Bader charge is not an oxidation state: in a salt it's usually smaller, and in an alloy it also counts how the atoms share the space.", "Our own script averages the atoms' charges, and gives any maximum of the density on a bond between two like atoms of a non-metal or metalloid to those atoms.", "Electrons between the atoms, as in an electride, count as an atom's unless the density has a maximum there."], "caution": "The crystal's structure or ground state is in some doubt; see the notes after the results.", "structure": {"cell": {"a": 6.584, "b": 17.854, "c": 7.887}, "sites": [["Ba", "8f", 0, 0.1038, 0.4002], ["Mg", "4a", 0, 0, 0], ["Mg", "8e", 0.25, 0.2695, 0.25], ["Zn", "8e", 0.25, 0.4296, 0.25], ["Zn", "8f", 0, 0.1569, -0.0232]], "relaxed_in": "r²SCAN", "starting_structure": "a calculated one from the Alexandria database"}, "values": {"mean_charges_e": {"Ba": 1.05, "Mg": 1.08, "Zn": -1.34}, "charges_of_unlike_sites_e": {"Mg1": 1.26, "Mg2": 1.0, "Zn1": -1.07, "Zn2": -1.61}, "mean_basin_volumes_Å3": {"Ba": 29.7, "Mg": 13.0, "Zn": 33.3}}, "ground_state": {"method": "r²SCAN", "program": "our DFT code", "energy_above_hull_meV_per_atom": 99, "magnetic_order": "none"}, "notes_on_the_results": {"notes": ["The remaining notes are on the crystal's structure and ground state.", "The crystal's relaxation moved far from the starting structure."]}, "run_times": {"this_property": ["Our DFT code, r²SCAN single point with Bader charges (18 atoms, 200 k-points): 13 s on 16 vCPUs (AMD EPYC)."]}}